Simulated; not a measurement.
{"material": "amorphous Hf₀.₉Dy₀.₁O₁.₉₅ on 4H-SiC", "family": "amorphous insulators on GaN and silicon carbide", "design": {"channel": "4H-SiC", "host": "Hf", "guest": "Dy", "share": 0.1, "nitrogen": 0}, "what": "one cell of amorphous Hf₀.₉Dy₀.₁O₁.₉₅", "formula": "Dy4Hf31O68", "method": "Quenched from the melt with the learned potential PET-MAD, which also gave the vibrations, and relaxed with its cell in r²SCAN (our DFT code). The gap with vibrations is from one snapshot, so its difference from the gap at rest is noisy. A gap is at Γ. It passes over one filled level for every 20 anions, and up to as many empty ones that are spread over fewer than ten atoms. The optical permittivity is from r²SCAN in VASP.", "check_against_measurements": {"summary": "Barriers for holes were compared with 18 photoemission values from three groups, mostly of simple oxides on GaN. A change of insulator within one group's values was 0.63 eV off, against 1.03 eV for predicting no change, but among the metal oxides alone it was hardly better than predicting no change. Barriers for electrons failed the same check (1.6 eV off, no better than no change), and oxynitrides, the interface's own dipole and the other properties are unchecked.", "properties": {"barrier for holes": {"bar": "missed, with an error in a change of 0.63 eV, where 0.5 was allowed and predicting no change gives 1.03", "least_change_taken_as_resolved": "0.65 eV"}}, "failed": {"barrier for electrons": "an error in a change of 1.63 eV, against a bar of 0.50 and 1.60 for predicting no change"}}, "known_limit": "Against 12 measured cases on GaN and SiC, ten of this method's conduction edges were within about 0.8 eV, as often high as low. MgO's was about 3 eV too low, and that of an oxide of Al and Ti 1.5 eV too high. So a change in the barrier for electrons between insulators was no better than predicting none. Where our DFT code holds a lanthanide's 4f shell in the core, it uses pslibrary's PAW files with an added f projector. That projector was set by agreement with VASP, so a repeat in VASP isn't wholly independent.", "caveats": ["The learned potential treated Dy as Y. DFT has Dy with its 4f shell in the core, so the edges leave out any 4f levels.", "By our own rule, a cell is partly crystallised if its cations' strongest Bragg peak is over half a perfect crystal's. Glassy ones have 0.15 to 0.4 of it, and some lie between.", "The hybrid's gaps of these glasses can miss those of real films by about 2 eV either way. Silica's is 9.9 eV against a measured 8.9 (Afanas'ev and Stesmans, 2000), and MgO's barriers on GaN are 2.3 eV for holes and 0.1 for electrons, against a measured 1.2 and 2.8 (Supardan and colleagues, 2019)."], "quench_ps": 14.1, "partly_crystallised": false, "density_g_cm3": 9.304, "optical_permittivity_zz": 4.293, "gap_ev": {"r2scan": 4.726, "hse06": 5.84, "dielectric_dependent_pbe0": 6.44, "dielectric_dependent_pbe0_with_vibrations": 6.195}, "cations": {"Dy": {"anions_around": 7.75, "median_bond_angstrom": 2.352}, "Hf": {"anions_around": 6.581, "median_bond_angstrom": 2.11}}, "largest_force_left_ev_angstrom": 0.049, "structure_from_learned_potential": {"lattice_angstrom": [[10.93, 0.0, 0.0], [0.0, 10.93, 0.0], [0.0, 0.0, 10.93]], "sites_fractional": [["O", 0.6849, 0.2451, 0.0437], ["Hf", 0.509, 0.985, 0.1967], ["Hf", 0.3762, 0.0831, 0.7783], ["O", 0.6652, 0.674, 0.5358], ["Hf", 0.4927, 0.2508, 0.4854], ["O", 0.1197, 0.5605, 0.0652], ["O", 0.9942, 0.4691, 0.2816], ["Hf", 0.9791, 0.4583, 0.9642], ["O", 0.8322, 0.4846, 0.4627], ["O", 0.6785, 0.0595, 0.2466], ["Hf", 0.7569, 0.0775, 0.0652], ["O", 0.2552, 0.077, 0.4338], ["O", 0.8597, 0.7467, 0.6544], ["O", 0.1832, 0.7589, 0.8846], ["Hf", 0.9815, 0.8251, 0.5025], ["Hf", 0.8875, 0.0226, 0.7373], ["O", 0.7002, 0.3861, 0.6385], ["O", 0.4649, 0.0894, 0.3629], ["Hf", 0.731, 0.0164, 0.422], ["O", 0.3731, 0.5117, 0.0658], ["O", 0.3298, 0.4367, 0.8292], ["Hf", 0.8243, 0.5696, 0.2727], ["O", 0.0192, 0.3255, 0.0869], ["O", 0.8128, 0.0942, 0.8902], ["O", 0.3647, 0.8032, 0.4758], ["O", 0.557, 0.3758, 0.3708], ["O", 0.8347, 0.8725, 0.4013], ["O", 0.4108, 0.6547, 0.8229], ["O", 0.7899, 0.318, 0.3031], ["O", 0.8614, 0.1972, 0.6702], ["Hf", 0.4956, 0.6265, 0.1554], ["Hf", 0.8203, 0.7904, 0.9693], ["Hf", 0.2679, 0.59, 0.9396], ["O", 0.5915, 0.9574, 0.035], ["O", 0.5146, 0.1715, 0.8551], ["O", 0.3743, 0.9455, 0.9048], ["O", 0.3879, 0.7487, 0.0426], ["Hf", 0.0186, 0.6958, 0.7733], ["O", 0.9458, 0.8605, 0.8498], ["Hf", 0.1841, 0.3506, 0.7363], ["O", 0.9184, 0.696, 0.1799], ["O", 0.6529, 0.6312, 0.284], ["O", 0.5104, 0.8143, 0.2525], ["O", 0.1123, 0.5342, 0.8349], ["O", 0.822, 0.4056, 0.8738], ["Hf", 0.1231, 0.1978, 0.9983], ["Dy", 0.3096, 0.7607, 0.6692], ["O", 0.188, 0.5602, 0.3726], ["O", 0.6547, 0.6017, 0.7679], ["Hf", 0.814, 0.2891, 0.5105], ["Hf", 0.5266, 0.7179, 0.4183], ["O", 0.1132, 0.0163, 0.0252], ["Hf", 0.3363, 0.4848, 0.4532], ["Hf", 0.3918, 0.9797, 0.505], ["O", 0.017, 0.9882, 0.6148], ["Hf", 0.0899, 0.6393, 0.2264], ["O", 0.263, 0.2032, 0.862], ["O", 0.3277, 0.0013, 0.1628], ["Hf", 0.6269, 0.3139, 0.2125], ["Hf", 0.0374, 0.4995, 0.4801], ["O", 0.5851, 0.8976, 0.4858], ["O", 0.4625, 0.1152, 0.6156], ["O", 0.006, 0.3111, 0.4597], ["O", 0.4316, 0.6045, 0.5719], ["Hf", 0.6997, 0.5148, 0.9585], ["Hf", 0.5205, 0.8214, 0.9092], ["O", 0.7547, 0.9811, 0.625], ["O", 0.112, 0.7407, 0.6236], ["Dy", 0.4276, 0.3095, 0.9886], ["O", 0.3292, 0.3105, 0.3857], ["Hf", 0.2428, 0.8821, 0.0281], ["Hf", 0.0827, 0.1161, 0.4902], ["O", 0.4285, 0.3741, 0.6062], ["Dy", 0.7038, 0.2538, 0.8118], ["Hf", 0.9656, 0.279, 0.2592], ["Hf", 0.6729, 0.8203, 0.6535], ["O", 0.8463, 0.9124, 0.0945], ["O", 0.4194, 0.5936, 0.3207], ["O", 0.1083, 0.1591, 0.2837], ["O", 0.4754, 0.212, 0.1692], ["Hf", 0.7803, 0.5561, 0.6301], ["O", 0.0538, 0.3095, 0.8622], ["O", 0.1937, 0.4635, 0.5839], ["Hf", 0.302, 0.1689, 0.2668], ["O", 0.9794, 0.6661, 0.4044], ["O", 0.1484, 0.8048, 0.1669], ["O", 0.2561, 0.2538, 0.1015], ["O", 0.5704, 0.4102, 0.872], ["Dy", 0.0066, 0.961, 0.2116], ["O", 0.8902, 0.1225, 0.4208], ["O", 0.8873, 0.6282, 0.9091], ["O", 0.5046, 0.8475, 0.723], ["O", 0.2924, 0.9584, 0.6613], ["O", 0.5885, 0.4623, 0.1111], ["O", 0.7005, 0.8492, 0.8436], ["O", 0.9618, 0.5351, 0.6551], ["Hf", 0.4875, 0.5056, 0.7307], ["O", 0.9079, 0.1325, 0.1521], ["O", 0.6363, 0.6906, 0.0133], ["O", 0.0743, 0.9331, 0.3955], ["O", 0.163, 0.2087, 0.6301], ["O", 0.825, 0.4916, 0.0995], ["O", 0.666, 0.1823, 0.4899]]}, "structure_after_r2scan": {"lattice_angstrom": [[11.028, 0.011, -0.035], [0.011, 10.947, 0.12], [-0.035, 0.12, 10.752]], "sites_fractional": [["O", 0.6872, 0.2445, 0.0358], ["Hf", 0.5081, 0.9878, 0.1965], ["Hf", 0.3676, 0.0896, 0.7764], ["O", 0.6678, 0.6713, 0.5373], ["Hf", 0.4965, 0.2531, 0.4871], ["O", 0.1164, 0.5604, 0.0639], ["O", 0.9895, 0.4702, 0.2826], ["Hf", 0.9752, 0.4555, 0.9588], ["O", 0.834, 0.4873, 0.4639], ["O", 0.6754, 0.0708, 0.2461], ["Hf", 0.7583, 0.0752, 0.0661], ["O", 0.2602, 0.0802, 0.4382], ["O", 0.8624, 0.746, 0.6543], ["O", 0.1824, 0.7601, 0.8866], ["Hf", 0.9826, 0.8265, 0.504], ["Hf", 0.8851, 0.0156, 0.7422], ["O", 0.6975, 0.3836, 0.6342], ["O", 0.4665, 0.0922, 0.3634], ["Hf", 0.7366, 0.0168, 0.4224], ["O", 0.3743, 0.5094, 0.0663], ["O", 0.3275, 0.439, 0.8279], ["Hf", 0.8126, 0.549, 0.2652], ["O", 0.0203, 0.3272, 0.089], ["O", 0.8107, 0.0936, 0.8898], ["O", 0.369, 0.8067, 0.4738], ["O", 0.5603, 0.3719, 0.364], ["O", 0.8499, 0.8856, 0.3824], ["O", 0.4084, 0.6554, 0.8233], ["O", 0.791, 0.3288, 0.2985], ["O", 0.8573, 0.1933, 0.672], ["Hf", 0.4969, 0.6225, 0.1545], ["Hf", 0.8218, 0.7827, 0.9833], ["Hf", 0.2661, 0.5903, 0.9416], ["O", 0.5914, 0.9608, 0.0343], ["O", 0.5069, 0.1742, 0.8536], ["O", 0.3723, 0.9479, 0.9041], ["O", 0.3861, 0.7484, 0.0448], ["Hf", 0.0197, 0.6987, 0.7784], ["O", 0.9443, 0.8577, 0.8579], ["Hf", 0.1833, 0.3535, 0.7384], ["O", 0.9032, 0.6842, 0.1701], ["O", 0.6502, 0.6265, 0.2855], ["O", 0.5147, 0.8151, 0.2494], ["O", 0.1128, 0.5343, 0.8341], ["O", 0.8179, 0.4125, 0.858], ["Hf", 0.1221, 0.1998, 0.0022], ["Dy", 0.3081, 0.7616, 0.6677], ["O", 0.1858, 0.5556, 0.3644], ["O", 0.6521, 0.6044, 0.7668], ["Hf", 0.815, 0.288, 0.513], ["Hf", 0.5287, 0.7178, 0.4181], ["O", 0.1142, 0.0189, 0.0263], ["Hf", 0.3333, 0.4853, 0.4498], ["Hf", 0.3985, 0.9805, 0.5069], ["O", 0.0178, 0.9916, 0.6228], ["Hf", 0.0786, 0.6392, 0.2232], ["O", 0.2616, 0.2093, 0.8691], ["O", 0.3275, 0.9994, 0.1661], ["Hf", 0.6271, 0.302, 0.209], ["Hf", 0.0368, 0.5021, 0.4798], ["O", 0.5916, 0.8955, 0.4825], ["O", 0.4671, 0.1146, 0.6181], ["O", 0.008, 0.3117, 0.4653], ["O", 0.4293, 0.6059, 0.5693], ["Hf", 0.696, 0.5127, 0.9534], ["Hf", 0.5203, 0.8258, 0.9109], ["O", 0.7607, 0.9727, 0.6203], ["O", 0.1121, 0.7435, 0.6259], ["Dy", 0.4223, 0.3091, 0.9858], ["O", 0.3337, 0.3125, 0.3837], ["Hf", 0.2414, 0.8832, 0.0317], ["Hf", 0.0895, 0.1157, 0.4961], ["O", 0.4299, 0.3758, 0.6054], ["Dy", 0.6992, 0.2519, 0.8118], ["Hf", 0.9657, 0.2781, 0.2631], ["Hf", 0.674, 0.814, 0.6579], ["O", 0.8481, 0.9133, 0.0985], ["O", 0.4193, 0.5955, 0.3208], ["O", 0.1095, 0.1596, 0.2859], ["O", 0.4738, 0.2059, 0.1628], ["Hf", 0.7828, 0.5503, 0.6356], ["O", 0.0495, 0.3085, 0.8597], ["O", 0.1937, 0.4652, 0.5832], ["Hf", 0.3031, 0.17, 0.2683], ["O", 0.989, 0.6737, 0.4041], ["O", 0.1374, 0.8064, 0.1673], ["O", 0.254, 0.2582, 0.1047], ["O", 0.5678, 0.4092, 0.8698], ["Dy", 0.0056, 0.9658, 0.2203], ["O", 0.8927, 0.1283, 0.4182], ["O", 0.8879, 0.6271, 0.9073], ["O", 0.5062, 0.8467, 0.7222], ["O", 0.2944, 0.9584, 0.6609], ["O", 0.5905, 0.4575, 0.1122], ["O", 0.7029, 0.8462, 0.8483], ["O", 0.9639, 0.5346, 0.6555], ["Hf", 0.4836, 0.5091, 0.7298], ["O", 0.9067, 0.135, 0.1538], ["O", 0.6353, 0.6875, 0.0154], ["O", 0.0825, 0.9384, 0.4054], ["O", 0.177, 0.2058, 0.6367], ["O", 0.8238, 0.479, 0.09], ["O", 0.6692, 0.1817, 0.4872]]}, "run_times": ["r²SCAN and HSE06 on the channel's crystal in our DFT code (8 atoms): 8 s on 16 vCPUs (Intel Xeon).", "melt, quench and vibrations of the glass with PET-MAD, 6 runs (103 atoms): 875 to 1,876 s each on 4 vCPUs (AMD EPYC, Intel Xeon).", "r²SCAN relaxation of the glass in our DFT code, 6 runs (103 atoms): 170 to 494 s each on 16 vCPUs (AMD EPYC, Intel Xeon).", "levels of the glass in our DFT code, once with HSE06 and twice with dielectric-dependent PBE0, 6 runs (103 atoms): 437 to 1,045 s each on 16 vCPUs (AMD EPYC, Intel Xeon).", "melt and quench of the insulator on the channel with PET-MAD, 10 runs (283 atoms): 906 to 2,776 s each on 16 vCPUs (AMD EPYC, Intel Xeon).", "r²SCAN relaxation of the stack in our DFT code, 10 runs (379 atoms): 238 to 1,894 s each on 16 vCPUs (AMD EPYC, Intel Xeon)."]}